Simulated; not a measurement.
{"formula": "Cs2TiSe3", "space_group": "C2/m", "property": "band gap", "method": {"name": "HSE06, without phonons or spin–orbit coupling, but for the values that name the coupling", "program": "dft", "known_error": "In our tests on 150 semiconductors to which it gave 1 to 4 eV, HSE06 missed the measured gap by 0.3 eV on average, and was up to about 1 eV too narrow in ionic ones."}, "structure": {"cell": {"a": 14.19, "b": 7.417, "c": 10.275, "beta": 122.85}, "sites": [["Cs", "4i", 0.0847, 0, 0.3626], ["Cs", "4i", 0.3047, 0, 0.1821], ["Ti", "4i", 0.3868, 0, 0.8239], ["Se", "4g", 0, 0.2533, 0], ["Se", "4i", 0.2053, 0, 0.772], ["Se", "4i", 0.3883, 0, 0.5986]], "relaxed_in": "r²SCAN+rVV10", "starting_structure": "a calculated one, made by putting other elements into a structure from the Materials Project or the Crystallography Open Database and relaxing it with the learned potential PET-OMat"}, "values": {"band_gap_eV": 2.09, "gap_type": "direct", "valence_top_at": "Γ", "conduction_bottom_at": "Γ", "least_direct_gap_eV": 2.09, "band_gap_with_spin_orbit_eV": 2.08}, "ground_state": {"method": "r²SCAN+rVV10", "program": "dft", "energy_above_hull_meV_per_atom": 24, "band_gap_eV": 1.41, "magnetic_order": "none"}, "notes_on_the_results": {"notes": ["The gap with spin–orbit coupling is HSE06's, less the 0.01 eV that the coupling takes from the gap in r²SCAN on this structure.", "The remaining notes are on the crystal's structure and ground state.", "The crystal lies 24 meV per atom above another structure of this formula, one built by analogy with a form of Cs₂ZrSe₃, in space group Cmcm."]}, "run_times": {"this_property": ["HSE06 single point with band energies (12 atoms, 36 k-points, bands at 4 k-points): 23 s on 32 vCPUs (Intel Xeon).", "r²SCAN single point, 2 runs (12 atoms): 10 s (3×3×3 k-mesh) and 20 s (96 k-points) on 4 vCPUs (Intel Xeon).", "r²SCAN single point with band energies (12 atoms, 3×3×3 k-mesh, bands at 65 k-points): 14 s on 16 vCPUs (Intel Xeon).", "r²SCAN single point with band energies (12 atoms, 3×3×3 k-mesh, bands at 21 k-points): 34 s on 4 vCPUs (Intel Xeon).", "r²SCAN+SOC single point with band energies (12 atoms, 3×3×3 k-mesh, with a search for the band edges over many further k-points): 21 s on 16 vCPUs (Intel Xeon).", "Together these used 26 vCPU-minutes.", "Of these, the runs added for a study of the band edges with spin–orbit coupling (methods run: r²SCAN, r²SCAN+SOC) used 14 vCPU-minutes.", "A calculation may also rest on runs that weren't added for it."]}}